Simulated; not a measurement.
{"material": "amorphous Ge₂₄Se₅₄Te₂₂", "nominal_atomic_percent": {"Ge": 24.0, "Se": 54.0, "Te": 22.0}, "how_its_cells_were_made": "A learned potential (a NEP) cooled 6 melts of about 100 atoms (starting temperature 1200 K) at 0.7 K/ps, under 0.3 GPa, and another, PET-MAD, annealed them. VASP, in r²SCAN+rVV10 without spin, then relaxed each glass's atoms and volume at 0 K. The melts were cooled under a load, which was chosen to bring six trial glasses near their measured densities. So fast a quench leaves more disorder than a real glass has, and the composition may really crystallise or unmix.", "cell": "Number 3 of 6. One cell's values scatter about the glass's.", "atoms_in_the_cell": {"Ge": 24, "Se": 54, "Te": 22}, "structure": {"method": "A learned potential's quench, last relaxed in r²SCAN+rVV10 by our DFT code.", "cubic_cell_side_angstrom": 14.686, "positions_angstrom": {"Ge": [[12.81, 7.93, 5.15], [1.0, 6.3, 12.13], [4.34, 0.41, 4.5], [5.38, 7.64, 11.03], [11.36, 1.97, 6.89], [4.84, 11.8, 2.99], [13.0, 13.38, 6.26], [12.4, 10.95, 3.19], [8.58, 1.73, 0.1], [7.59, 4.62, 1.78], [13.18, 12.15, 9.64], [0.78, 14.06, 11.72], [1.8, 12.82, 4.91], [9.54, 9.74, 5.14], [12.54, 4.38, 4.33], [9.54, 2.32, 3.73], [6.5, 8.23, 3.61], [0.28, 8.52, 14.32], [8.54, 5.76, 10.65], [8.54, 9.05, 12.13], [12.13, 5.87, 11.16], [11.8, 9.7, 10.88], [8.52, 2.56, 9.14], [5.55, 2.98, 7.2]], "Se": [[6.85, 6.78, 9.35], [13.5, 1.04, 6.4], [4.4, 7.47, 4.19], [12.08, 7.91, 12.44], [11.61, 4.09, 12.65], [11.67, 4.31, 6.52], [6.8, 10.46, 2.78], [8.8, 0.67, 2.23], [3.16, 14.2, 6.32], [1.87, 12.29, 12.87], [3.67, 4.44, 7.59], [3.14, 10.87, 4.41], [5.22, 1.25, 8.79], [6.31, 1.52, 14.12], [13.28, 11.67, 1.11], [0.23, 12.0, 6.52], [12.86, 9.67, 14.62], [5.62, 2.37, 4.88], [14.11, 9.52, 3.97], [8.87, 11.89, 6.0], [12.06, 13.16, 4.09], [11.54, 12.8, 8.02], [14.68, 6.13, 14.29], [3.94, 12.08, 0.8], [1.36, 8.64, 12.19], [10.82, 1.96, 9.2], [9.56, 9.64, 10.05], [2.48, 1.03, 11.61], [8.0, 7.97, 5.44], [6.07, 13.72, 3.66], [7.99, 3.52, 11.23], [3.47, 8.05, 9.74], [6.23, 9.61, 12.13], [14.32, 5.61, 10.26], [9.56, 1.0, 5.71], [4.85, 6.32, 12.94], [7.45, 0.47, 8.82], [9.21, 4.01, 0.16], [10.33, 9.83, 2.87], [11.9, 6.49, 3.47], [0.38, 13.58, 9.45], [11.72, 2.7, 2.89], [1.22, 2.65, 10.39], [2.98, 0.53, 2.53], [13.57, 9.81, 9.29], [11.31, 9.08, 6.58], [12.07, 11.95, 11.73], [10.56, 5.99, 9.37], [9.5, 10.29, 13.93], [1.67, 9.18, 1.47], [8.68, 6.75, 12.78], [9.91, 0.58, 13.21], [8.43, 4.4, 3.99], [7.74, 3.97, 7.39]], "Te": [[1.96, 2.58, 7.96], [7.66, 12.0, 14.36], [3.12, 11.15, 10.96], [6.38, 11.75, 6.42], [0.52, 4.01, 4.32], [5.23, 12.92, 10.45], [7.95, 13.79, 12.31], [6.31, 10.82, 8.99], [1.63, 8.82, 6.81], [13.88, 2.86, 13.27], [3.35, 5.41, 1.85], [5.49, 3.05, 1.36], [2.18, 3.38, 0.21], [7.25, 7.15, 1.35], [13.41, 0.12, 13.13], [0.66, 14.4, 3.19], [14.4, 6.76, 6.87], [1.1, 6.45, 3.01], [3.89, 9.61, 0.28], [4.13, 7.82, 6.99], [14.58, 2.91, 1.66], [3.18, 4.82, 11.78]]}}, "density": {"method": "The volume that VASP's r²SCAN+rVV10 gave after the learned potential's quench.", "known_error": "It was about 4% under the measured density in 32 chalcogenide glasses and films.", "g_per_cm3": 4.62}, "thermal_conductivity": {"method": "Calculated by the harmonic theory of Allen and Feldman, in r²SCAN+rVV10 without spin, by our plane-wave PAW DFT code. That relaxed the cell's atoms again at its volume, to 0.003 eV/Å, and found its force constants by perturbation theory, at 300 eV and Γ. They were interpolated to 4×4×4 wavevectors, with the long-ranged forces of the Born charges. A mode's diffusivity sums its couplings to the others by the heat flux, and we gave that sum's delta function a Gaussian's standard deviation of 0.36 meV, which is four spacings of the lower half of the modes. The modes have Bose–Einstein statistics, and the structure is frozen at every temperature. Anharmonicity, the long free paths of sound waves, any electrons' heat and a film's interfaces are left out.", "known_error": "It usually reads low, and it failed its check on changes. For about 35 chalcogenide glasses and films at room temperature, it gave a median of about 0.75 of the measured value, and 0.6 to 1.15 for eight in ten. Most bulk selenides read about 0.7, as did Ge₂Sb₂Te₅, the best-measured film, while one laboratory's films and two Te-rich glasses mostly read high. It followed the changes among bulk Ge–Ga–Se glasses, but among like tellurides it did worse than assuming none. Other temperatures are unchecked, and many such glasses soften or crystallise below 600 K.", "at_300_k_w_per_m_k": 0.152, "along_x_y_and_z_at_300_k_w_per_m_k": [0.165, 0.154, 0.136], "by_temperature_w_per_m_k": {"100 K": 0.137, "150 K": 0.145, "200 K": 0.149, "250 K": 0.151, "300 K": 0.152, "400 K": 0.153, "500 K": 0.153, "600 K": 0.154}}, "dielectric_response": {"method": "Perturbation theory in r²SCAN+rVV10 by our DFT code, on one shifted k-point, with the ions' part from the harmonic modes at Γ. One soft mode can dominate that part in a cell.", "known_error": "These weren't checked against measurements, and defect levels in a quenched cell's gap can inflate them. In 99 chalcogenide cells the electronic constant was a median 6% above that of a method in VASP, and the static one 9%. In this cell, the program warned that the k-points may be too few for this response.", "electronic_dielectric_constant": 8.55, "static_dielectric_constant": 13.8, "mean_born_charges_e": {"Ge": 2.54, "Se": -1.28, "Te": 0.36}}, "run_times": ["r²SCAN+rVV10 relaxation, perturbation theory with a field and Allen–Feldman sums in our DFT code (100 atoms): 1,135 s on 16 vCPUs (AMD EPYC)."]}